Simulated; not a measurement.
{"formula": "AlTe2", "space_group": "C2/m", "property": "relaxed structure and formation energy", "method": {"name": "r²SCAN+rVV10", "program": "dft", "known_error": "On layered crystals in our tests, it missed measured formation enthalpies by 0.08 eV per atom and volumes by 1.9% on average. Its competing phases and elements may have used any of our builds. Put on one zero, their energies agreed within 0.13 meV per atom in nine of ten, but about one magnetic run in fifty ended in another state."}, "notes": ["The values with spin–orbit coupling rest on a further run, with no atom moved. All the others leave it out.", "The hull is built from a list of measured and predicted phases of these elements, in the same method. Most of those were relaxed by a learned potential and then loosely by DFT, which in a few left the potential's cell as it was.", "A label such as Te1 counts that element's sites, in the structure's order.", "The formation energy is relative to fcc Al and trigonal Te.", "Our list of phases has no other structure of this formula, so none was compared."], "caution": "Some of these results are doubtful; see the notes after them.", "values": {"formation_energy_eV_per_atom": -0.344, "energy_above_hull_meV_per_atom": 99, "cohesive_energy_eV_per_atom": 3.26, "band_gap_eV": 0.5, "gap_is_direct": false, "least_direct_gap_eV": 0.63, "density_g_per_cm3": 5.12, "volume_Å3_per_atom": 30.51, "magnetic_order": "none", "formation_energy_with_spin_orbit_eV_per_atom": -0.338, "band_gap_with_spin_orbit_eV": 0.53, "least_direct_gap_with_spin_orbit_eV": 0.63, "dimensions_of_bonding": 2, "is_polar": false, "nearest_neighbours_Å": {"Al–Te": 2.65}, "neighbours": {"Al": "5 Te (1 at 2.65, 2 at 2.78 and 2 at 2.79 Å) [AlTe₅ square pyramid]", "Te1": "3 Al (1 at 2.65 and 2 at 2.78 Å)", "Te2": "2 Al at 2.79 Å and 1 Te at 2.80 Å"}, "shortest_distances_of_other_pairs_Å": {"Al–Al": 3.54}, "lowest_mixture_of_other_formulas": [{"formula": "Al2Te5", "space_group": "C2/m", "share_of_atoms": 0.583, "formation_energy_eV_per_atom": -0.384, "structure_is_from": "the Materials Project"}, {"formula": "Al2Te3", "space_group": "P2_1/c", "share_of_atoms": 0.417, "formation_energy_eV_per_atom": -0.526, "structure_is_from": "the Materials Project"}], "energy_above_that_mixture_meV_per_atom": 99}, "structure": {"cell": {"a": 12.864, "b": 3.939, "c": 8.953, "beta": 126.19}, "sites": [["Al", "4i", 0.1095, 0, 0.3616], ["Te", "4i", 0.3205, 0, 0.3749], ["Te", "4i", 0.5492, 0, 0.8961]], "relaxed_in": "r²SCAN+rVV10", "before_relaxation": {"source": "a calculated one from the Alexandria database", "space_group": "C2/m", "cell": {"a": 15.647, "b": 4.005, "c": 9.887, "beta": 126.2}, "sites": [["Al", "4i", 0.145, 0, 0.3731], ["Te", "4i", 0.3257, 0, 0.4038], ["Te", "4i", 0.4842, 0, 0.842]]}}, "notes_on_the_results": {"notes": ["DFT reaches this structure both by itself and after a learned potential has taken the relaxation's first steps. No distortion of lower symmetry was looked for, except any that an order of spins or orbitals brings, so the crystal may be unstable against one.", "With a gap as narrow as this crystal's, r²SCAN+rVV10 can put the wrong valley lowest, as it does in Ge.", "In a separate calculation of its elastic constants at 0 K, a strain lowered the structure's energy, so it came out mechanically unstable. These values are for it undistorted.", "The crystal's relaxation moved far from the starting structure.", "Through its 5 Te, Al shares edges with 4 Al.", "The strongest bonds, judged by their lengths, form layers, and the shortest contact between those is Te–Te at 3.67 Å.", "No moments survive from a start with parallel spins.", "The band gap is indirect, from a point near k = (0.62, 0, −0.54) to a point near k = (0.82, 0, −0.17). At their nearest, the two edges' k-points lie 0.28 Å⁻¹ apart. The least direct gap lies at a point near k = (0.86, 0, −0.21). Here k is in the reciprocal axes of the conventional cell.", "In r²SCAN+rVV10, a gap as narrow as this crystal's is often half the real one, or less."]}, "run_times": {"relaxation_and_ground_state": ["The learned potential PET-MAD, first guess at the structure, which DFT may not use (6 atoms): 13 s on 4 vCPUs (Intel Xeon).", "r²SCAN+rVV10 single point, 3 runs (6 atoms): from 6 s (81 k-points) to 11 s (48 k-points, spin-polarised) on 4 vCPUs (AMD EPYC), summing to 27 s.", "r²SCAN+rVV10 relaxation, 3 runs (6 atoms): from 7 s (108 k-points, 4 steps) to 15 s (96 k-points, 14 steps) on 16 vCPUs (AMD EPYC), summing to 31 s.", "r²SCAN+rVV10 relaxation, 2 runs (6 atoms): 12 s (60 k-points, 7 steps) and 20 s (24 k-points, 13 steps) on 4 vCPUs (AMD EPYC).", "r²SCAN+rVV10 single point with band energies (6 atoms, 135 k-points, bands at 184 k-points): 8 s on 16 vCPUs (AMD EPYC).", "r²SCAN+rVV10 single point with band energies, 2 runs (6 atoms, 135 k-points): 13 s (bands at 93 k-points) and 13 s (bands at 89 k-points) on 4 vCPUs (AMD EPYC).", "r²SCAN+rVV10+SOC single point with band energies (6 atoms, 81 k-points, bands at 13 k-points): 7 s on 16 vCPUs (AMD EPYC).", "Together these used 19 vCPU-minutes."]}}